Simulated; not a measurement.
{"formula": "Ca7Al3N2", "space_group": "Cmmm", "property": "relaxed structure and formation energy", "method": {"name": "r²SCAN", "program": "dft", "known_error": "On alloys and other crystals with few anions or none in our tests, it missed measured formation enthalpies by 0.05 eV per atom and volumes by 1.5% on average. Its competing phases and elements may have used any of our builds. Put on one zero, their energies agreed within 0.13 meV per atom in nine of ten, but about one magnetic run in fifty ended in another state."}, "notes": ["A learned potential took the relaxation's first steps, and DFT finished it. No distortion of lower symmetry was looked for, except any that an order of spins or orbitals brings, so the crystal may be unstable against one.", "The hull is built from a list of measured and predicted phases of these elements, in the same method. Most of those were relaxed by a learned potential and then loosely by DFT, which in a few left the potential's cell as it was.", "The states at the Fermi level are averaged over about 0.1 eV.", "A label such as Ca1 counts that element's sites, in the structure's order.", "The formation energy is relative to fcc Ca, fcc Al and N₂ molecules.", "Our list of phases has no other structure of this formula, so none was compared."], "structure": {"cell": {"a": 4.781, "b": 24.349, "c": 4.916}, "sites": [["Ca", "2a", 0, 0, 0], ["Ca", "4i", 0, 0.1978, 0], ["Ca", "4i", 0, 0.3994, 0], ["Ca", "4j", 0, 0.101, 0.5], ["Al", "2c", 0.5, 0, 0.5], ["Al", "4j", 0, 0.2828, 0.5], ["N", "4i", 0, 0.103, 0]], "relaxed_in": "r²SCAN", "before_relaxation": {"source": "a calculated one, made by putting other elements into a structure from the Materials Project or the Crystallography Open Database and relaxing it with the learned potential PET-OMat", "space_group": "Cmmm", "cell": {"a": 4.819, "b": 24.33, "c": 4.933}, "sites": [["Ca", "2a", 0, 0, 0], ["Ca", "4i", 0, 0.1986, 0], ["Ca", "4i", 0, 0.3989, 0], ["Ca", "4j", 0, 0.101, 0.5], ["Al", "2c", 0.5, 0, 0.5], ["Al", "4j", 0, 0.2835, 0.5], ["N", "4i", 0, 0.1031, 0]]}}, "values": {"formation_energy_eV_per_atom": -0.588, "energy_above_hull_meV_per_atom": 27, "cohesive_energy_eV_per_atom": 3.5, "band_gap_eV": 0.0, "states_at_fermi_level_per_eV_per_atom": 0.46, "unenhanced_sommerfeld_coefficient_mJ_per_K2_per_mol_of_atoms": 1.07, "density_g_per_cm3": 2.26, "volume_Å3_per_atom": 23.84, "magnetic_order": "none", "list_of_orders": [{"order": "spins opposed in all of the Al1–Al1 pairs at 4.79 Å (0.2 μB on Al)", "energy_meV_per_magnetic_atom": -12.6}, {"order": "no moments", "energy_meV_per_magnetic_atom": 0}], "dimensions_of_bonding": 3, "is_polar": false, "nearest_neighbours_Å": {"Ca–N": 2.31, "Al–Al": 2.87, "Ca–Al": 3.21}, "neighbours": {"Ca1 and Ca4": "2 N at 2.46 to 2.51 Å (178 to 180° apart), 8 Ca at 3.41 to 3.48 Å and 4 Al at 3.43 to 3.71 Å", "Ca2": "1 N at 2.31 Å, 6 Al (2 at 3.21 and 4 at 3.46 Å) and 6 Ca (2 at 3.36, 2 at 3.41 and 2 at 3.49 Å)", "Ca3": "2 N at 2.39 Å (177° apart), 8 Ca (2 at 3.36, 2 at 3.42 and 4 at 3.43 Å) and 2 Al at 3.47 Å", "Al1": "12 Ca (8 at 3.43 and 4 at 3.47 Å) [cuboctahedron]", "Al2": "2 Al at 2.87 Å (113° apart) and 10 Ca at 3.21 to 3.76 Å [cuboctahedron]", "N": "6 Ca at 2.31 to 2.51 Å [NCa₆ octahedron]"}, "lowest_mixture_of_other_formulas": [{"formula": "Ca8Al3", "space_group": "P-1", "share_of_atoms": 0.621, "formation_energy_eV_per_atom": -0.185, "structure_is_from": "the Materials Project"}, {"formula": "Ca3Al2N4", "space_group": "P2_12_12_1", "share_of_atoms": 0.363, "formation_energy_eV_per_atom": -1.339, "structure_is_from": "the Materials Project"}, {"formula": "Ca2N", "space_group": "R-3m", "share_of_atoms": 0.016, "formation_energy_eV_per_atom": -0.897, "structure_is_from": "the Materials Project"}], "energy_above_that_mixture_meV_per_atom": 27}, "notes_on_the_results": {"notes": ["The relaxed crystal is itself among the listed phases, one built by analogy with a form of Ca₇Tl₃N₂.", "No state is clearly lower than this one, of those found from seven collinear starts. The list's distances and energies, per magnetic atom, are from rougher runs with fewer k-points, on the structure relaxed from parallel spins. With the two compared states relaxed and with the full k-points, the lowest of them lies 16.8 meV per magnetic atom below this state, but it repeats an order of the crystal's own cell in a larger one, and isn't counted. In a metal such a difference can come from the two cells' k-meshes alone. The atoms that count as magnetic here are 1/3 of the Al."]}, "run_times": {"relaxation_and_ground_state": ["The learned potential PET-MAD, first guess at the structure, which DFT may not use (12 atoms): 10 s on 4 vCPUs (Intel Xeon).", "r²SCAN single point, 6 runs (12 atoms): from 11 s (100 k-points, light settings) to 21 s (100 k-points, spin-polarised, light settings) on 4 vCPUs (AMD EPYC), summing to 97 s.", "r²SCAN single point, 5 runs (24 atoms, spin-polarised, light settings): from 12 s (50 k-points) to 25 s (70 k-points) on 16 vCPUs (AMD EPYC), summing to 88 s.", "r²SCAN relaxation, 5 runs: from 20 s (12 atoms, 384 k-points, 6 steps) to 2.3 min (24 atoms, 72 k-points, spin-polarised, 6 steps) on 16 vCPUs (AMD EPYC), summing to 5.2 min.", "r²SCAN relaxation, 3 runs (24 atoms, 72 k-points, spin-polarised): from 11 min to 19 min (both of those: 7 steps) on 32 vCPUs (AMD EPYC), summing to 42 min.", "r²SCAN relaxation (12 atoms, 384 k-points, 4 steps): 2.4 min on 16 vCPUs (AMD EPYC).", "r²SCAN single point, 2 runs (24 atoms, 150 k-points, spin-polarised): 6.0 to 17 min each on 16 vCPUs (AMD EPYC).", "r²SCAN single point with band energies (12 atoms, 160 k-points, bands at 150 k-points): 12 s on 16 vCPUs (AMD EPYC).", "Together these used 31 vCPU-hours."]}}